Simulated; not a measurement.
{"formula": "Y3Pd4In4", "space_group": "Immm", "property": "relaxed structure and formation energy", "method": {"name": "r²SCAN", "program": "dft", "known_error": "On alloys and other crystals with few anions or none in our tests, it missed measured formation enthalpies by 0.05 eV per atom and volumes by 1.5% on average. Its competing phases and elements may have used any of our builds. Put on one zero, their energies agreed within 0.13 meV per atom in nine of ten, but about one magnetic run in fifty ended in another state."}, "notes": ["The hull is built from a list of measured and predicted phases of these elements, in the same method. Most of those were relaxed by a learned potential and then loosely by DFT, which in a few left the potential's cell as it was.", "In our tests the cohesive energies of 22 transition metals missed by 0.4 eV per atom on average, and a compound carries its elements' errors in proportion.", "The states at the Fermi level are averaged over about 0.1 eV.", "A label such as Y1 counts that element's sites, in the structure's order.", "The formation energy is relative to hcp Y (ferromagnetic in r²SCAN, unlike the real metal; the moments lower that metal by about 40 meV per Y atom), fcc Pd (ferromagnetic in r²SCAN, unlike the real metal; the moments lower that metal by about 10 meV per Pd atom) and tetragonal In.", "Our list of phases has no other structure of this formula, so none was compared."], "structure": {"cell": {"a": 3.945, "b": 7.962, "c": 15.214}, "sites": [["Y", "2a", 0, 0, 0], ["Y", "4j", 0.5, 0, 0.3851], ["Pd", "4h", 0, 0.1911, 0.5], ["Pd", "4i", 0, 0, 0.2335], ["In", "8l", 0, 0.3036, 0.3313]], "relaxed_in": "r²SCAN", "before_relaxation": {"source": "a guess, made by putting other elements into a known structure and scaling its cell", "space_group": "Immm", "cell": {"a": 4.246, "b": 7.823, "c": 14.741}, "sites": [["Y", "2a", 0, 0, 0], ["Y", "4j", 0.5, 0, 0.3798], ["Pd", "4h", 0, 0.2008, 0.5], ["Pd", "4i", 0, 0, 0.222], ["In", "8l", 0, 0.3058, 0.3253]]}}, "values": {"formation_energy_eV_per_atom": -0.778, "energy_above_hull_meV_per_atom": 70, "cohesive_energy_eV_per_atom": 4.27, "band_gap_eV": 0.0, "states_at_fermi_level_per_eV_per_atom": 0.58, "unenhanced_sommerfeld_coefficient_mJ_per_K2_per_mol_of_atoms": 1.37, "density_g_per_cm3": 8.0, "volume_Å3_per_atom": 21.72, "magnetic_order": "none", "dimensions_of_bonding": 3, "is_polar": false, "nearest_neighbours_Å": {"Pd–In": 2.7, "Y–Pd": 3.04}, "neighbours": {"Y1": "6 Pd (4 at 3.15 and 2 at 3.55 Å) and 8 In at 3.60 Å", "Y2": "6 Pd at 3.04 Å, 4 In at 3.23 Å and 1 Y at 3.50 Å", "Pd1": "2 In at 2.72 Å (142° apart), 1 Pd at 3.04 Å and 6 Y (4 at 3.04 and 2 at 3.15 Å)", "Pd2": "6 In (4 at 2.70 and 2 at 2.84 Å) and 3 Y (2 at 3.04 and 1 at 3.55 Å)", "In": "4 Pd (2 at 2.70, 1 at 2.72 and 1 at 2.84 Å), 3 In (1 at 3.13 and 2 at 3.28 Å) and 5 Y (2 at 3.23, 2 at 3.60 and 1 at 3.64 Å)"}, "lowest_mixture_of_other_formulas": [{"formula": "YPdIn", "space_group": "P-62m", "share_of_atoms": 0.545, "formation_energy_eV_per_atom": -0.903, "structure_is_from": "the Materials Project"}, {"formula": "YPd3In2", "space_group": "Pnma", "share_of_atoms": 0.273, "formation_energy_eV_per_atom": -0.791, "structure_is_by_analogy": true}, {"formula": "YPdIn2", "space_group": "I4mm", "share_of_atoms": 0.182, "formation_energy_eV_per_atom": -0.771, "structure_is_by_analogy": true}], "energy_above_that_mixture_meV_per_atom": 70}, "notes_on_the_results": {"notes": ["DFT reaches this structure both by itself and after a learned potential has taken the relaxation's first steps. No distortion of lower symmetry was looked for, except any that an order of spins or orbitals brings, so the crystal may be unstable against one.", "No lower state came from starting with parallel spins."]}, "run_times": {"relaxation_and_ground_state": ["The learned potential PET-MAD, first guess at the structure, which DFT may not use (11 atoms): 12 s on 4 vCPUs (AMD EPYC).", "r²SCAN single point, 6 runs (11 atoms): from 7 s (135 k-points, light settings) to 30 s (400 k-points) on 4 vCPUs (AMD EPYC), summing to 2.1 min.", "r²SCAN relaxation, 2 runs (11 atoms, 160 k-points, 6 steps): 14 s each on 16 vCPUs (AMD EPYC).", "r²SCAN relaxation, 2 runs (11 atoms, 64 k-points): 8 s (2 steps) and 17 s (8 steps) on 4 vCPUs (AMD EPYC).", "r²SCAN single point with band energies (11 atoms, 192 k-points, bands at 193 k-points): 17 s on 16 vCPUs (AMD EPYC).", "Together these used 23 vCPU-minutes."]}}